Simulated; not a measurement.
{"formula": "C8H10MnN4O6", "space_group": "P2_1/c", "property": "altermagnetism and spin splitting", "method": {"name": "r²SCAN+rVV10", "program": "dft", "known_error": "Its classing of a given order agreed with a second analysis for all 137 antiferromagnets in our tests, and r²SCAN overstated the largest splitting by 40% in the one metal that we set against photoemission (Yang et al., arXiv:2405.12575)."}, "notes": ["These values belong to the calculated collinear order, which may well not be the real one, and another order would have others.", "The remaining notes are on the crystal's structure and ground state.", "Without a U, the gap in r²SCAN+rVV10 of a compound with moments on an open d shell can be several times too narrow.", "r²SCAN+rVV10 can choose the wrong magnetic order, or give one to a crystal that really has none."], "caution": "Some of these results are doubtful; see the notes after them.", "structure": {"cell": {"a": 5.046, "b": 11.635, "c": 9.096, "beta": 98.35}, "sites": [["Mn", "2a", 0, 0, 0], ["C", "4e", 0.0169, 0.2482, 0.9105], ["C", "4e", 0.0582, 0.6357, 0.0871], ["C", "4e", 0.2166, 0.1904, 0.8311], ["C", "4e", 0.2404, 0.6319, 0.988], ["O", "4e", 0.2424, 0.0822, 0.8513], ["O", "4e", 0.3096, 0.0255, 0.1899], ["O", "4e", 0.3488, 0.2508, 0.2527], ["N", "4e", 0.1134, 0.6857, 0.4985], ["N", "4e", 0.2669, 0.7395, 0.9384], ["H", "4e", -0.0084, 0.5652, 0.1492], ["H", "4e", 0.3381, 0.1062, 0.221], ["H", "4e", 0.3484, 0.5624, 0.9456], ["H", "4e", 0.3882, 0.7386, 0.362], ["H", "4e", 0.4834, 0.5124, 0.6844]], "relaxed_in": "r²SCAN+rVV10", "starting_structure": "a measured one from the Crystallography Open Database"}, "values": {"is_altermagnet": true, "largest_spin_moment_within_a_sphere_μB": 4.24, "wave_type": "d", "mean_splitting_in_the_top_1_eV_of_filled_states_eV": 0.003, "mean_splitting_in_the_bottom_1_eV_of_empty_states_eV": 0.011, "largest_splitting_in_those_filled_states_eV": 0.01, "is_clearly_below_other_sorts_of_order": false, "best_other_order_less_best_altermagnet_meV_per_magnetic_atom": -0.1}, "ground_state": {"method": "r²SCAN+rVV10", "program": "dft", "energy_above_hull_meV_per_atom": 177, "magnetic_order": "antiferromagnetic", "kind_of_order_is_decided_in_this_method": false}, "notes_on_the_results": {"notes": ["In the calculated order, spins are parallel out to 5.05 Å, and opposed in all of the Mn–Mn pairs at 7.38 Å and in all at 8.56 Å. The real crystal's pattern can be another.", "It is an altermagnet, of d-wave type. No translation or inversion takes one spin's atoms to the other's, but a twofold screw rotation does. So the two spins' bands are split, with a sign that changes across two surfaces through Γ. Of the orders that were searched, the best that isn't an altermagnet lies within 0.5 meV per Mn of it, which is too close to rank. That compares the best order of each sort on the structure and k-points of the search's rougher runs, and so leaves out what each gains by relaxing. An order that alternates from cell to cell is no altermagnet. For each of the 7 distinct ways to double the cell, the one that is most like this order was also run, with no atom moved from this order's own relaxed structure. The lowest of those, which alternates across the (100) planes, lies within 0.5 meV per Mn of it, which is too close to rank. The energy that is given for the best other order counts the lowest of the doubled cells too.", "The splittings leave out spin–orbit coupling, and are between each band and the same band of the other spin at its k-point. A mean splitting is over a mesh of 251 k-points that is skewed to keep off the planes where symmetry allows no splitting. The largest splitting found in the top 1 eV of the filled states is 0.010 eV, between −0.23 and −0.22 eV from the valence top, at a point near k = (0.24, 0.27, −0.38). Bands are paired in order of energy, which understates a splitting where they cross. Here k is in the reciprocal axes of the conventional cell.", "The remaining notes are on the crystal's structure and ground state.", "Its volume ends 7% smaller than in the measured structure from which it began. The calculation leaves out thermal and zero-point expansion.", "The magnetic order is undecided, since the lowest states are too close to rank with confidence.", "The gap depends on the order: in r²SCAN+rVV10 and on the same k-points, another state, with a net moment of 5.0 μB per formula unit, has a gap that is 0.07 eV narrower."]}, "run_times": {"this_property": ["r²SCAN+rVV10 single point with band energies (58 atoms, 84 k-points, bands at 125 k-points, spin-polarised): 2.2 min on 16 vCPUs (Intel Xeon).", "r²SCAN+rVV10 single point, 8 runs (spin-polarised): from 23 s (58 atoms, 48 k-points) to 2.2 min (116 atoms, 24 k-points) on 16 vCPUs (Intel Xeon), summing to 10 min.", "Together these used 3.3 vCPU-hours."]}}